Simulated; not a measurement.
{"formula": "YSc3", "space_group": "P-6m2", "property": "magnetic ground state among collinear orders", "method": {"name": "r²SCAN", "program": "dft", "known_error": "On metals with no moment on V to Ni or in an f shell in our tests, it told rightly whether a magnet has a net moment or is an antiferromagnet in 4 of 7, gave moments to 7 of 18 that have no magnetic order, and made weak magnets' moments several times too large. Its competing phases and elements may have used any of our builds. Put on one zero, their energies agreed within 0.13 meV per atom in nine of ten, but about one magnetic run in fifty ended in another state."}, "notes": ["The moments are spins alone, and a site's is that within a sphere whose radius is about 0.4 of its atom's shortest bond.", "A label such as Sc1 counts that element's sites, in the structure's order.", "r²SCAN can give a metal moments that are too large, or that the real one lacks, and can choose the wrong order."], "caution": "Some of these results are doubtful; see the notes after them.", "structure": {"cell": {"a": 3.383, "c": 10.931}, "sites": [["Y", "1a", 0, 0, 0], ["Sc", "1b", 0, 0, 0.5], ["Sc", "2h", "1/3", "2/3", 0.2602]], "relaxed_in": "r²SCAN", "starting_structure": "a calculated one from the Alexandria database"}, "values": {"magnetic_order": "ferromagnetic", "kind_of_order_is_decided_in_this_method": false, "net_moment_μB_per_formula_unit": 2.71, "magnetisation_T": 0.29, "site_moments_μB": {"Y": 0.34, "Sc1": 0.39, "Sc2": 0.48}, "spin_polarisation_at_fermi_level_percent": -1, "list_of_orders": [{"order": "parallel spins", "energy_meV_per_magnetic_atom": 0}, {"order": "spins opposed in none of the Sc1–Sc2 pairs at 3.27 Å, none of the Y–Y pairs at 3.38 Å, half of the Sc2–Y pairs at 3.45 Å and none of the Sc2–Sc2 pairs at 5.24 Å", "energy_meV_per_magnetic_atom": 3.6}, {"order": "spins opposed in none of the Y–Y pairs at 3.38 Å, half of the Sc2–Y pairs at 3.45 Å and all of the Sc2–Sc2 pairs at 5.24 Å (0.4 μB on only 2/3 of the Sc)", "energy_meV_per_magnetic_atom": 5.0}, {"order": "Sc opposed to Y (spins opposed in none of the Sc1–Sc2 pairs at 3.27 Å, none of the Y–Y pairs at 3.38 Å, all of the Sc2–Y pairs at 3.45 Å and none of the Sc2–Sc2 pairs at 5.24 Å) (0.3 μB on Sc)", "energy_meV_per_magnetic_atom": 8.1}, {"order": "spins opposed in all of the Sc1–Sc2 pairs at 3.27 Å, none of the Y–Y pairs at 3.38 Å, none of the Sc2–Y pairs at 3.45 Å and none of the Sc2–Sc2 pairs at 5.24 Å (0.3 μB on Sc)", "energy_meV_per_magnetic_atom": 10.4}]}, "ground_state": {"method": "r²SCAN", "program": "dft", "energy_above_hull_meV_per_atom": 45}, "notes_on_the_results": {"notes": ["By their coarse meshes of k-points, the list's energies can be several meV off.", "The polarisation is averaged over about 0.1 eV, and is negative since it favours the minority spin.", "Another structure of this formula, one built by analogy with a form of Lu₃Y, in space group P6_3/mmc, lies 22 meV per atom below the crystal.", "The magnetic order is undecided, since the lowest states are too close to rank with confidence. One of them has a net moment of 0.9 μB per formula unit, and the values are for another.", "This is the lowest state found from 12 collinear starts. The list's distances and energies, per Y or Sc atom, are from rougher runs with fewer k-points, on the structure relaxed from parallel spins. With the two compared states relaxed and with the full k-points, the best other state (spins opposed in none of the Y–Y pairs at 3.38 Å, half of Sc2–Y at 3.45 Å and all of Sc2–Sc2 at 5.24 Å) lies 3.2 meV per Y or Sc atom higher. The list leaves out further states, from +30 up."]}}